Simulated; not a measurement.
{"formula": "RuAgAs", "space_group": "P4/nmm", "property": "plasma frequency and Fermi velocity", "method": {"name": "r²SCAN", "program": "The DFT code and BoltzTraP2 26.3.1", "known_error": "In our tests on 28 metals, its plasma frequencies missed the measured ones by 13% in the median and were mostly too high, most of all in the magnets Fe and FeSn, at 1.7 and 2.6 times the measured."}, "notes": ["BoltzTraP2 interpolated the bands from 196 irreducible k-points. The sums over the Fermi surface are at 300 K, without spin–orbit coupling. The plasma frequency is Drude's, unscreened. All electrons are taken to have one mean free path λ, which isn't calculated. Correlations that make electrons heavier are left out."], "values": {"plasma_frequency_eV": 2.85, "rms_fermi_velocity_1e5_m_per_s": 4.93, "resistivity_times_mean_free_path_1e-16_ohm_m2": 33.5, "lowest_plasma_frequency_eV": 1.87, "highest_plasma_frequency_eV": 3.23, "resistivity_times_mean_free_path_along_best_axis_1e-16_ohm_m2": 26.3, "resistivity_times_mean_free_path_along_worst_axis_1e-16_ohm_m2": 74.6}, "structure": {"origin_choice": 2, "cell": {"a": 4.095, "c": 6.064}, "sites": [["Ru", "2a", 0.75, 0.25, 0], ["Ag", "2c", 0.25, 0.25, 0.3543], ["As", "2c", 0.25, 0.25, 0.7799]], "relaxed_in": "r²SCAN", "starting_structure": "a calculated one from the Alexandria database"}, "ground_state": {"method": "r²SCAN", "program": "dft", "energy_above_hull_meV_per_atom": 83, "magnetic_order": "none"}, "notes_on_the_results": {"notes": ["The plasma frequency is 3.23 eV in the ab plane and 1.87 along c, with a root mean square of 2.85. On their own k-mesh, these sums have 0.22 states per eV and atom at the Fermi level.", "The resistivity times λ is 26.3 × 10⁻¹⁶ Ω m² in the ab plane and 74.6 along c, with a harmonic mean of 33.5."]}, "run_times": {"this_property": ["r²SCAN single point with band energies, 3 runs (6 atoms, 490 k-points): from 14 s (bands at 196 k-points) to 15 s (bands at 84 k-points) on 4 vCPUs, summing to 43 s.", "BoltzTraP2, band interpolation and Boltzmann transport, 2 runs (6 atoms, 6 bands): 3 s (84 irreducible k-points) and 4 s (196 irreducible k-points) on 4 vCPUs (AMD EPYC).", "Together these used 3.3 vCPU-minutes."]}}